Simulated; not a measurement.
{"formula": "RbCeMnO4", "space_group": "Imma", "property": "band gap", "method": {"name": "HSE06, without phonons or spin–orbit coupling", "program": "dft", "known_error": "In our tests on 44 magnetic insulators of 3d metals, HSE06 missed the measured gap, mostly an edge of absorption, by 0.7 eV on average, and was usually too wide."}, "notes": ["Coordinates of k are in the reciprocal axes of the conventional cell.", "The remaining notes are on the crystal's structure and ground state.", "r²SCAN+U can choose the wrong magnetic order, or give one to a crystal that really has none."], "caution": "The crystal's structure or ground state is in some doubt; see the notes after the results.", "values": {"band_gap_eV": 2.27, "gap_type": "direct", "valence_top_at": "zone-boundary point k = (0, 0, 1)", "conduction_bottom_at": "zone-boundary point k = (0, 0, 1)", "least_direct_gap_eV": 2.27, "sizes_of_the_largest_moments_within_atomic_spheres_μB": {"Mn": 3.39}}, "structure": {"cell": {"a": 6.802, "b": 7.547, "c": 8.73}, "sites": [["Rb", "4e", 0, 0.25, 0.6389], ["Ce", "4a", 0, 0, 0], ["Mn", "4c", 0.25, 0.25, 0.25], ["O", "8h", 0, 0.0671, 0.2404], ["O", "8i", 0.2033, 0.25, 0.0321]], "relaxed_in": "r²SCAN+U (U = 1 eV on Ce and 1.7 eV on Mn)", "starting_structure": "a calculated one from the Alexandria database"}, "ground_state": {"method": "r²SCAN+U", "program": "dft", "energy_above_hull_meV_per_atom": 264, "band_gap_eV": 0.95, "magnetic_order": "ferromagnetic", "kind_of_order_is_decided_in_this_method": false}, "notes_on_the_results": {"notes": ["Both edges belong to the majority spin.", "The remaining notes are on the crystal's structure and ground state.", "The magnetic order is undecided, since the lowest states are too close to rank with confidence.", "The gap depends on the order: in r²SCAN+U and on the same k-points, another state, with opposed spins and no net moment, has a gap that is 0.10 eV wider."]}, "run_times": {"this_property": ["HSE06 single point with band energies (14 atoms, 3×3×3 k-mesh, bands at 5 k-points, spin-polarised): 2.4 min on 16 vCPUs (Intel Xeon)."]}}